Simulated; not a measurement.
{"formula": "CuMnRhO6", "space_group": "C2/c", "property": "orbital make-up of the electronic states", "method": {"name": "r²SCAN+U (U = 3 eV on Cu and 1.7 eV on Mn), with Löwdin's projections of the states", "program": "our DFT code", "known_error": "In our tests on eleven compounds of Cr to Ni, VASP's U, which acts on other orbitals than our DFT code's, gave the d states 1 to 9 points more of the valence edge, in one made the lowest empty state another band's, and moved the d states' centre up by up to 0.4 eV and the anion's p down by up to 0.6 in the five where those were compared, while another choice of orbitals often changes a share by 10 to 60% of itself."}, "notes": ["Our DFT code projects the states on free atoms' orbitals, made orthogonal by Löwdin's method, and our own script averages over energy, so counts and shares are approximate.", "A shell's centre is the mean energy of the middle 80% of its filled states, over all its element's atoms, and its marks are the means around their 10% and 90% points. Its count includes its share of the bonds, so a formally empty shell has one too.", "What a shell has below the lowest energy that is counted, as in the 2s bands of N, O and F, is left out, so its count can be short.", "Energies are from the valence-band top, and states are counted down to −12 eV. A shell may have gaps between its marks, so its centre is a mean and needn't be a level. Weight in a distant band can pull a mark far out, and the centre too.", "The U lowers the filled states of the shell that it acts on and raises the empty ones, so these figures depend on its size.", "The shares of the highest filled and the lowest empty state are means over any states that are degenerate with them. Those within 0.3 eV can differ, since a flatter band nearby can outweigh that state.", "The rest of the states lies in shells that aren't named, such as most elements' outer s, or in no orbital, as between the atoms. Most metals' empty p shells aren't projected on, so their neighbours' counts and shares take in part of that weight.", "The remaining notes are on the crystal's structure and ground state.", "r²SCAN+U can choose the wrong magnetic order, or give one to a crystal that really has none.", "Where Cu is beyond divalent, the gap and the moments can be false: r²SCAN with a U gave both to LaCuO₃, whose films are paramagnetic metals (Wang et al., arXiv:2504.07369, 2025).", "With a U, an order of the d orbitals can distort a crystal far more than it really does."], "caution": "The crystal's structure or ground state is in some doubt; see the notes after the results.", "values": {"filled_shells": {"Cu 3d": {"electrons_per_atom": 9.1, "centre_eV": -3.78, "lower_mark_eV": -5.9, "upper_mark_eV": -1.7}, "Mn 3d": {"electrons_per_atom": 4.8, "centre_eV": -4.18, "lower_mark_eV": -6.5, "upper_mark_eV": -1.4}, "Rh 4d": {"electrons_per_atom": 6.6, "centre_eV": -4.47, "lower_mark_eV": -6.8, "upper_mark_eV": -0.8}, "O 2p": {"electrons_per_atom": 4.8, "centre_eV": -3.33, "lower_mark_eV": -6.4, "upper_mark_eV": -0.8}}, "shares_within_0.3_eV_of_the_valence_band_top_percent": {"O 2p": 76, "Rh 4d": 11, "Cu 3d": 6, "Mn 3d": 4, "the rest": 2}, "shares_within_0.3_eV_of_the_conduction_band_bottom_percent": {"O 2p": 53, "Rh 4d": 36, "Cu 3d": 4, "Mn 3d": 3, "the rest": 3}, "shares_of_the_highest_filled_state_percent": {"O 2p": 82, "Rh 4d": 9, "Mn 3d": 4, "Cu 3d": 3, "the rest": 1}, "shares_of_the_lowest_empty_state_percent": {"O 2p": 53, "Rh 4d": 41, "Mn 3d": 4, "the rest": 2}}, "structure": {"cell": {"a": 5.051, "b": 8.37, "c": 8.664, "beta": 94.59}, "sites": [["Cu", "4a", 0, 0, 0], ["Mn", "4e", 0, 0.329, 0.25], ["Rh", "4e", 0, 0.666, 0.25], ["O", "8f", 0.125, 0.4953, 0.1316], ["O", "8f", 0.1554, 0.173, 0.1293], ["O", "8f", 0.1688, 0.1743, 0.6311]], "relaxed_in": "r²SCAN+U (U = 3 eV on Cu and 1.7 eV on Mn)", "starting_structure": "a calculated one from the Alexandria database"}, "ground_state": {"method": "r²SCAN+U", "program": "our DFT code", "energy_above_hull_meV_per_atom": 145, "magnetic_order": "antiferromagnetic"}, "notes_on_the_results": {"notes": ["The remaining notes are on the crystal's structure and ground state.", "The crystal's relaxation began in space group P-31c with 18 atoms in the primitive cell, and didn't keep that symmetry.", "The electrons with a U may settle in several states, and this is the lowest that a search found in this cell.", "The crystal has moments on Rh, which has no U, and in our tests on such compounds so narrow a gap in r²SCAN+U was typically a seventh of HSE06's.", "The ground state leaves out spin–orbit coupling, which is strong on Rh, and can change or remove the moments, and with them the order and any gap."]}, "run_times": {"this_property": ["Our DFT code, r²SCAN+U single point with density of states (36 atoms, 96 k-points, 539-point k-mesh for the density of states, spin-polarised): 4.8 min on 16 vCPUs (AMD EPYC)."]}}